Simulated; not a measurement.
{"formula": "C14H8N4S6", "space_group": "P-1", "property": "relaxed structure and formation energy", "method": {"name": "r²SCAN+rVV10", "program": "dft", "known_error": "On molecular and organic crystals with hydrogen in our tests, none with a Hubbard U, it put 14 formation energies 0.1 eV per atom below their measured enthalpies, and made volumes 5% too small, on average. Its competing phases and elements may have used any of our builds. Put on one zero, their energies agreed within 0.13 meV per atom in nine of ten, but about one magnetic run in fifty ended in another state."}, "notes": ["The hull is built from a list of measured and predicted phases of these elements, in the same method. Most of those were relaxed by a learned potential and then loosely by DFT, which in a few left the potential's cell as it was.", "The formation energy leaves out zero-point energy, which matters with so much hydrogen.", "The cohesive energy is relative to free atoms, and not to free molecules.", "An organic compound can lie far above the hull and still keep, since its bonds change only over high barriers.", "The groups are judged by their atoms' distances, and leave out bonds to metals.", "A label such as C1 counts that element's sites, in the structure's order.", "The formation energy is relative to graphite, H₂ molecules, N₂ molecules and orthorhombic S₈.", "Our list of phases has no other structure of this formula, so none was compared."], "caution": "Some of these results are doubtful; see the notes after them.", "structure": {"cell": {"a": 7.166, "b": 8.2, "c": 15.253, "alpha": 82.57, "beta": 77.01, "gamma": 73.09}, "sites": [["C", "2i", 0.0134, 0.2493, 0.0071], ["C", "2i", 0.0167, 0.9378, 0.2124], ["C", "2i", 0.0453, 0.8544, 0.1334], ["C", "2i", 0.0955, 0.2708, 0.0749], ["C", "2i", 0.1577, 0.3708, 0.2179], ["C", "2i", 0.1383, 0.4286, 0.6597], ["C", "2i", 0.1775, 0.6402, 0.5307], ["C", "2i", 0.2224, 0.7446, 0.0976], ["C", "2i", 0.2472, 0.561, 0.6124], ["C", "2i", 0.3179, 0.0568, 0.3905], ["C", "2i", 0.3293, 0.2533, 0.1856], ["C", "2i", 0.3698, 0.1586, 0.4473], ["C", "2i", 0.3888, 0.701, 0.1388], ["C", "2i", 0.4854, 0.0048, 0.309], ["H", "2i", 0.1555, 0.331, 0.6141], ["H", "2i", 0.1794, 0.1285, 0.3693], ["H", "2i", 0.2017, 0.3669, 0.7184], ["H", "2i", 0.2296, 0.6617, 0.6566], ["H", "2i", 0.2904, 0.9419, 0.43], ["H", "2i", 0.4066, 0.4981, 0.5946], ["H", "2i", 0.3748, 0.0602, 0.6691], ["H", "2i", 0.4498, 0.9192, 0.2702], ["N", "2i", 0.0099, 0.9914, 0.723], ["N", "2i", 0.1167, 0.7036, 0.467], ["N", "2i", 0.4203, 0.2372, 0.4905], ["N", "2i", 0.4767, 0.3363, 0.8254], ["S", "2i", 0.0358, 0.5889, 0.8411], ["S", "2i", 0.1296, 0.491, 0.3084], ["S", "2i", 0.1518, 0.1121, 0.9214], ["S", "2i", 0.2365, 0.6503, 0], ["S", "2i", 0.3406, 0.1652, 0.0845], ["S", "2i", 0.4604, 0.8142, 0.7658]], "relaxed_in": "r²SCAN+rVV10", "before_relaxation": {"source": "a measured one from the Crystallography Open Database", "space_group": "P-1", "cell": {"a": 7.306, "b": 8.519, "c": 15.386, "alpha": 82.52, "beta": 76.97, "gamma": 72.43}, "sites": [["C", "2i", 0.0123, 0.2471, 0.0061], ["C", "2i", 0.0139, 0.9367, 0.2118], ["C", "2i", 0.0448, 0.8534, 0.1331], ["C", "2i", 0.0908, 0.2702, 0.0729], ["C", "2i", 0.146, 0.3685, 0.2155], ["C", "2i", 0.1478, 0.4373, 0.662], ["C", "2i", 0.1865, 0.6382, 0.5317], ["C", "2i", 0.2172, 0.7453, 0.099], ["C", "2i", 0.2516, 0.564, 0.6148], ["C", "2i", 0.3135, 0.0579, 0.388], ["C", "2i", 0.3151, 0.2541, 0.1851], ["C", "2i", 0.3623, 0.1552, 0.4465], ["C", "2i", 0.3844, 0.7021, 0.1403], ["C", "2i", 0.4763, 0.0134, 0.3061], ["H", "2i", 0.1782, 0.3483, 0.623], ["H", "2i", 0.1927, 0.1205, 0.369], ["H", "2i", 0.2004, 0.391, 0.7153], ["H", "2i", 0.2281, 0.6505, 0.6546], ["H", "2i", 0.2928, 0.9576, 0.421], ["H", "2i", 0.3915, 0.5113, 0.6015], ["H", "2i", 0.404, 0.0498, 0.6742], ["H", "2i", 0.4424, 0.9433, 0.2711], ["N", "2i", 0.0141, 0.9946, 0.7255], ["N", "2i", 0.1328, 0.6956, 0.4678], ["N", "2i", 0.4075, 0.2289, 0.4902], ["N", "2i", 0.485, 0.3325, 0.8257], ["S", "2i", 0.0411, 0.5901, 0.8455], ["S", "2i", 0.1152, 0.4854, 0.3058], ["S", "2i", 0.1488, 0.112, 0.9221], ["S", "2i", 0.2331, 0.6526, 0.0026], ["S", "2i", 0.3323, 0.1672, 0.0846], ["S", "2i", 0.4774, 0.8091, 0.7656]]}}, "values": {"formation_energy_eV_per_atom": 0.22, "energy_above_hull_meV_per_atom": 364, "cohesive_energy_eV_per_atom": 4.91, "band_gap_eV": 0.59, "gap_is_direct": false, "least_direct_gap_eV": 0.62, "density_g_per_cm3": 1.69, "volume_Å3_per_atom": 13.03, "magnetic_order": "none", "covalent_groups_of_non_metals_per_formula_unit": {"C14H8N4S6": 1}, "dimensions_of_bonding": 0, "is_polar": false, "nearest_neighbours_Å": {"C–H": 1.09, "C–N": 1.15, "C–C": 1.35, "C–S": 1.73}, "neighbours": {"C1, C4, C5 and C11": "1 C at 1.35 to 1.36 Å and 2 S at 1.74 to 1.76 Å", "C2, C7, C12 and C13": "1 N at 1.15 to 1.16 Å and 1 C at 1.41 to 1.45 Å (N–C–C 177 to 179°)", "C3 and C8": "2 C at 1.37 to 1.41 Å (122 to 123° apart) and 1 S at 1.73 to 1.74 Å", "C6 and C14": "2 H at 1.09 Å (109° apart), 1 C at 1.53 Å and 1 S at 1.81 to 1.83 Å (C–C–S 114 to 115°)", "C9 and C10": "2 H at 1.09 Å (107° apart) and 2 C at 1.45 to 1.53 Å (C–C–C 111 to 112°)", "H1, H2, H3, H4, H5, H6, H7 and H8": "1 C at 1.09 Å", "N1, N2, N3 and N4": "1 C at 1.15 to 1.16 Å", "S1, S2, S3, S4, S5 and S6": "2 C at 1.73 to 1.83 Å (94 to 102° apart)"}, "lowest_mixture_of_other_formulas": [{"formula": "(NH4)2S5", "space_group": "P2_1/c", "share_of_atoms": 0.469, "formation_energy_eV_per_atom": -0.3, "structure_is_from": "the Materials Project"}, {"formula": "C", "share_of_atoms": 0.438}, {"formula": "N2", "space_group": "P4_2/mnm", "share_of_atoms": 0.062, "formation_energy_eV_per_atom": -0.047, "structure_is_from": "the Materials Project"}, {"formula": "S", "share_of_atoms": 0.031}], "energy_above_that_mixture_meV_per_atom": 364}, "measured": ["Measured at 290 K: a = 7.306 Å, b = 8.519 Å, c = 15.386 Å, α = 82.52°, β = 76.97° and γ = 72.43° (Jiang et al., Acta Crystallographica E, 2010; COD 2227019). The relaxed volume is 6.1% smaller. In the measured cell, the relaxed fractional coordinates put every atom but H within 0.15 Å of its measured place, and every H within 0.32 Å. A measured place of H is often rough, above all where it was found with X-rays, which hardly see H and put it too near the atom that it is bonded to. One C atom's nearest N in the measured crystal lies at 1.13 Å, and in the relaxed one those two lie 1.16 Å apart. Either the calculation or the measurement may be at fault, since published coordinates are often much less sure than the cell."], "notes_on_the_results": {"notes": ["DFT reaches this structure both by itself and after a learned potential has taken the relaxation's first steps. No distortion of lower symmetry was looked for, except any that an order of spins or orbitals brings, so the crystal may be unstable against one.", "With a gap as narrow as this crystal's, r²SCAN+rVV10 can put the wrong valley lowest, as it does in Ge.", "Its volume ends 6% smaller than in the measured structure from which it began. The calculation leaves out thermal and zero-point expansion.", "The strongest bonds, judged by their lengths, form separate C₁₄H₈N₄S₆ groups, and the shortest contact between those is H–N at 2.38 Å. Between atoms other than H it is N–S at 3.13 Å.", "No moments survive from a start with parallel spins.", "The band gap is indirect, from the zone-boundary point k = (0, 0, 0.5) to the zone-boundary point k = (0, 0.5, 0). The least direct gap lies at the zone-boundary point k = (0, 0, 0.5). Here k is in the reciprocal axes of the conventional cell.", "In our tests on crystals of molecules, so narrow a gap in r²SCAN+rVV10 was typically 25 to 40% narrower than HSE06's, which may itself be too narrow."]}, "run_times": {"relaxation_and_ground_state": ["The learned potential PET-MAD, first guess at the structure, which DFT may not use (64 atoms): 46 s on 4 vCPUs (Intel Xeon).", "r²SCAN+rVV10 single point, 2 runs (64 atoms, 12 k-points, spin-polarised): 19 to 34 s each on 16 vCPUs (Intel Xeon).", "r²SCAN+rVV10 relaxation, 3 runs (64 atoms): from 14 s (12 k-points, 8 steps) to 41 s (24 k-points, 12 steps) on 16 vCPUs (AMD EPYC), summing to 76 s.", "r²SCAN+rVV10 single point with band energies, 2 runs (64 atoms, 30 k-points): 47 s (bands at 46 k-points) and 2.3 min (bands at 107 k-points) on 16 vCPUs (Intel Xeon).", "Together these used 87 vCPU-minutes."]}}